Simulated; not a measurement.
{"formula": "La2CuZn4Al3", "space_group": "P-4m2", "property": "relaxed structure and formation energy", "method": {"name": "r²SCAN", "program": "dft", "known_error": "On alloys and other crystals with few anions or none in our tests, it missed measured formation enthalpies by 0.05 eV per atom and volumes by 1.5% on average. Its competing phases and elements may have used any of our builds. Put on one zero, their energies agreed within 0.13 meV per atom in nine of ten, but about one magnetic run in fifty ended in another state."}, "notes": ["A learned potential took the relaxation's first steps, and DFT finished it. No distortion of lower symmetry was looked for, except any that an order of spins or orbitals brings, so the crystal may be unstable against one.", "The hull is built from a list of measured and predicted phases of these elements, in the same method. Most of those were relaxed by a learned potential and then loosely by DFT, which in a few left the potential's cell as it was.", "In our tests the cohesive energies of 22 transition metals missed by 0.4 eV per atom on average, and a compound carries its elements' errors in proportion.", "The states at the Fermi level are averaged over about 0.1 eV.", "A label such as Zn1 counts that element's sites, in the structure's order.", "The formation energy is relative to double hcp La, fcc Cu, hcp Zn and fcc Al.", "Our list of phases has no other structure of this formula, so none was compared."], "structure": {"cell": {"a": 4.334, "c": 10.421}, "sites": [["La", "2g", 0, 0.5, 0.2482], ["Cu", "1a", 0, 0, 0], ["Zn", "1c", 0.5, 0.5, 0.5], ["Zn", "1d", 0, 0, 0.5], ["Zn", "2g", 0, 0.5, 0.8753], ["Al", "1b", 0.5, 0.5, 0], ["Al", "2g", 0, 0.5, 0.6336]], "relaxed_in": "r²SCAN", "before_relaxation": {"source": "a calculated one from the Alexandria database", "space_group": "P-4m2", "cell": {"a": 4.383, "c": 10.363}, "sites": [["La", "2g", 0, 0.5, 0.2477], ["Cu", "1a", 0, 0, 0], ["Zn", "1c", 0.5, 0.5, 0.5], ["Zn", "1d", 0, 0, 0.5], ["Zn", "2g", 0, 0.5, 0.8767], ["Al", "1b", 0.5, 0.5, 0], ["Al", "2g", 0, 0.5, 0.634]]}}, "values": {"formation_energy_eV_per_atom": -0.405, "energy_above_hull_meV_per_atom": 56, "cohesive_energy_eV_per_atom": 3.25, "band_gap_eV": 0.0, "states_at_fermi_level_per_eV_per_atom": 0.46, "unenhanced_sommerfeld_coefficient_mJ_per_K2_per_mol_of_atoms": 1.07, "density_g_per_cm3": 5.8, "volume_Å3_per_atom": 19.57, "magnetic_order": "none", "dimensions_of_bonding": 3, "is_polar": false, "nearest_neighbours_Å": {"Zn–Al": 2.52, "Cu–Zn": 2.53, "La–Al": 3.3}, "neighbours": {"La": "6 Al (4 at 3.30 and 2 at 3.37 Å), 8 Zn (4 at 3.32 and 4 at 3.40 Å) and 2 Cu at 3.37 Å", "Cu": "4 Zn at 2.53 Å, 4 Al at 3.06 Å and 4 La at 3.37 Å [distorted cuboctahedron]", "Zn1 and Zn2": "4 Al at 2.58 Å, 4 Zn at 3.06 Å and 4 La at 3.40 Å [distorted cuboctahedron]", "Zn3": "3 Al (1 at 2.52 and 2 at 2.53 Å), 2 Cu at 2.53 Å and 4 La at 3.32 Å", "Al1": "4 Zn at 2.53 Å, 4 Cu at 3.06 Å and 4 La at 3.37 Å [distorted cuboctahedron]", "Al2": "5 Zn (1 at 2.52 and 4 at 2.58 Å) and 4 La at 3.30 Å"}, "lowest_mixture_of_other_formulas": [{"formula": "LaZn2Al2", "space_group": "I4/mmm", "share_of_atoms": 0.5, "formation_energy_eV_per_atom": -0.507, "structure_is_from": "the Materials Project"}, {"formula": "La2Cu5Al5", "space_group": "Pmmm", "share_of_atoms": 0.24, "formation_energy_eV_per_atom": -0.451, "structure_is_from": "Alexandria"}, {"formula": "LaZn4", "space_group": "Cmcm", "share_of_atoms": 0.2, "formation_energy_eV_per_atom": -0.372, "structure_is_from": "the Materials Project"}, {"formula": "LaZn2", "space_group": "Imma", "share_of_atoms": 0.06, "formation_energy_eV_per_atom": -0.4, "structure_is_from": "the Materials Project"}], "energy_above_that_mixture_meV_per_atom": 56}, "notes_on_the_results": {"notes": ["No lower state came from starting with parallel or opposed spins."]}, "run_times": {"relaxation_and_ground_state": ["The learned potential PET-MAD, first guess at the structure, which DFT may not use (10 atoms): 12 s on 4 vCPUs (Intel Xeon).", "r²SCAN single point, 8 runs (10 atoms): from 10 s (196 k-points, light settings) to 34 s (192 k-points, spin-polarised, light settings) on 4 vCPUs, summing to 2.8 min.", "r²SCAN single point, 4 runs (20 atoms, spin-polarised, light settings): from 15 s (98 k-points) to 31 s (96 k-points) on 16 vCPUs (AMD EPYC), summing to 85 s.", "r²SCAN relaxation (10 atoms, 196 k-points, 5 steps): 29 s on 4 vCPUs (Intel Xeon).", "r²SCAN single point with band energies (10 atoms, 256 k-points, bands at 115 k-points): 13 s on 16 vCPUs (AMD EPYC).", "Together these used 40 vCPU-minutes."]}}